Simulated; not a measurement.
{"formula": "CsCuS4", "space_group": "P2_12_12_1", "property": "Bader charges", "method": {"name": "r²SCAN+rVV10, with Bader's analysis of the density", "program": "our DFT code", "known_error": "In our tests on over 100 crystals, our DFT code's and VASP's mean charges of an element differed by 0.01 e in the median, and by about 0.3 e at most, in perchlorates, where our DFT code's match a calculation with all the electrons."}, "notes": ["Sites are numbered by element in the order of the structure's list, and are given only where an element's atoms differ by 0.05 e or more.", "A Bader charge is not an oxidation state: in a salt it's usually smaller, and in an alloy it also counts how the atoms share the space.", "Our own script averages the atoms' charges, and gives any maximum of the density on a bond between two like atoms of a non-metal or metalloid to those atoms.", "The remaining notes are on the crystal's structure and ground state.", "r²SCAN+rVV10 puts Cu's and Ag's filled d levels too high, so such a compound's gap is typically 0.6 to 1.1 eV too narrow, and can close."], "structure": {"cell": {"a": 5.208, "b": 8.713, "c": 13.472}, "sites": [["Cs", "4a", 0.1633, 0.0713, 0.3353], ["Cu", "4a", 0.0338, 0.1423, 0.0623], ["S", "4a", 0.0682, 0.568, 0.9239], ["S", "4a", 0.1212, 0.706, 0.5926], ["S", "4a", 0.1506, 0.3597, 0.8486], ["S", "4a", 0.1818, 0.9007, 0.0963]], "relaxed_in": "r²SCAN+rVV10", "starting_structure": "a measured one from the Crystallography Open Database"}, "values": {"mean_charges_e": {"Cs": 0.82, "Cu": 0.51, "S": -0.33}, "charges_of_unlike_sites_e": {"S1": -0.13, "S2": -0.5, "S3": -0.2, "S4": -0.51}, "mean_basin_volumes_Å3": {"Cs": 36.5, "Cu": 13.7, "S": 25.6}}, "ground_state": {"method": "r²SCAN+rVV10", "program": "our DFT code", "energy_above_hull_meV_per_atom": 5, "magnetic_order": "none"}, "run_times": {"this_property": ["Our DFT code, r²SCAN+rVV10 single point with Bader charges (24 atoms, 60 k-points): 29 s on 16 vCPUs (AMD EPYC)."]}}